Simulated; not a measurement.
{"formula": "CsScIn2Br6", "space_group": "P2_1/c", "property": "relaxed structure and formation energy", "method": {"name": "r²SCAN+rVV10", "program": "dft"}, "notes": ["A learned potential took the relaxation's first steps, and DFT finished it. No distortion of lower symmetry was looked for, except any that an order of spins or orbitals brings, so the crystal may be unstable against one.", "The hull is built from a list of measured and predicted phases of these elements, in the same method. Most of those were relaxed by a learned potential and then loosely by DFT, which in a few left the potential's cell as it was.", "In our tests the cohesive energies of 22 transition metals missed by 0.4 eV per atom on average, and a compound carries its elements' errors in proportion.", "A label such as Br1 counts that element's sites, in the structure's order.", "The formation energy is relative to bcc Cs, hcp Sc (ferromagnetic in r²SCAN+rVV10, unlike the real metal; the moments lower that metal by about 40 meV per Sc atom), fcc In and solid Br₂.", "Our list of phases has no other structure of this formula, so none was compared.", "The gap of a halide in r²SCAN+rVV10 is typically 25 to 35% too narrow, by our tests."], "values": {"formation_energy_eV_per_atom": -1.484, "energy_above_hull_meV_per_atom": 43, "cohesive_energy_eV_per_atom": 3.4, "band_gap_eV": 2.23, "gap_is_direct": false, "least_direct_gap_eV": 2.26, "density_g_per_cm3": 4.22, "volume_Å3_per_atom": 34.9, "magnetic_order": "none", "dimensions_of_bonding": 3, "is_polar": false, "nearest_neighbours_Å": {"Sc–Br": 2.64, "In–Br": 3.08, "Cs–Br": 3.56}, "neighbours": {"Cs": "8 Br at 3.56 to 4.26 Å and 2 In at 4.23 Å [2 more Br at 4.85 Å]", "Sc": "6 Br (2 at 2.64, 2 at 2.65 and 2 at 2.67 Å) [ScBr₆ octahedron]", "In": "6 Br at 3.08 to 3.48 Å", "Br1": "1 Sc at 2.67 Å, 2 In at 3.08 and 3.21 Å and 1 Cs at 3.56 Å", "Br2": "1 Sc at 2.65 Å, 2 In at 3.15 and 3.48 Å and 2 Cs at 3.99 and 4.26 Å", "Br3": "1 Sc at 2.64 Å, 2 In at 3.15 and 3.30 Å and 1 Cs at 3.57 Å"}, "lowest_mixture_of_other_formulas": [{"formula": "Cs3Sc2Br9", "space_group": "P6_3/mmc", "share_of_atoms": 0.467, "formation_energy_eV_per_atom": -2.08, "structure_is_from": "the Materials Project"}, {"formula": "InBr", "space_group": "Cmcm", "share_of_atoms": 0.4, "formation_energy_eV_per_atom": -0.741, "structure_is_from": "the Materials Project"}, {"formula": "ScBr3", "space_group": "R-3", "share_of_atoms": 0.133, "formation_energy_eV_per_atom": -1.954, "structure_is_by_analogy": true}], "energy_above_that_mixture_meV_per_atom": 43}, "structure": {"cell": {"a": 7.202, "b": 9.307, "c": 12.167, "beta": 121.15}, "sites": [["Cs", "2a", 0, 0, 0], ["Sc", "2d", 0.5, 0, 0.5], ["In", "4e", 0.2142, 0.0481, 0.7376], ["Br", "4e", 0.166, 0.1449, 0.4822], ["Br", "4e", 0.2294, 0.7079, 0.8599], ["Br", "4e", 0.4459, 0.1325, 0.2933]], "relaxed_in": "r²SCAN+rVV10", "before_relaxation": {"source": "a calculated one from the Alexandria database", "space_group": "P2_1/c", "cell": {"a": 7.519, "b": 9.185, "c": 13.224, "beta": 121.66}, "sites": [["Cs", "2a", 0, 0, 0], ["Sc", "2d", 0.5, 0, 0.5], ["In", "4e", 0.2011, 0.0502, 0.7166], ["Br", "4e", 0.1756, 0.1495, 0.4793], ["Br", "4e", 0.2413, 0.7227, 0.8843], ["Br", "4e", 0.4275, 0.1127, 0.2951]]}}, "notes_on_the_results": {"notes": ["Through its 6 Br, Sc shares edges with 4 In, and corners with 4 In. Through its 6 Br, In shares edges with 2 Sc and 1 In, and corners with 2 Sc and 4 In (In–Br–In 118 to 143°). That count leaves out Cs.", "No moments survive from a start with parallel spins.", "The band gap is indirect, from Γ to the zone-boundary point k = (0.5, 0, 0). The least direct gap lies at Γ. Here k is in the reciprocal axes of the conventional cell."], "on_the_method": {"known_error": "On compounds with a large volume per atom in our tests, it missed measured formation enthalpies by 0.06 eV per atom and volumes by 1.7% on average. Its competing phases and elements may have used any of our builds. Put on one zero, their energies agreed within 0.13 meV per atom in nine of ten, but about one magnetic run in fifty ended in another state."}}, "run_times": {"relaxation_and_ground_state": ["The learned potential PET-MAD, first guess at the structure, which DFT may not use (20 atoms): 14 s on 4 vCPUs (AMD EPYC).", "r²SCAN+rVV10 single point, 2 runs (20 atoms): 14 s (60 k-points) and 26 s (16 k-points, spin-polarised) on 16 vCPUs (Intel Xeon).", "r²SCAN+rVV10 relaxation (20 atoms, 16 k-points, 9 steps): 24 s on 16 vCPUs (Intel Xeon).", "r²SCAN+rVV10 single point with band energies, 2 runs (20 atoms, 16 k-points): 10 s (bands at 20 k-points) and 27 s (bands at 60 k-points) on 16 vCPUs (Intel Xeon).", "Together these used 28 vCPU-minutes."]}}